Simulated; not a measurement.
{"formula": "C14H11Cl3N4O2", "space_group": "P-1", "property": "refractive index and optical absorption", "method": {"name": "r²SCAN+rVV10 by independent particles, moved to HSE06's gap, without excitons, local fields, phonons or spin–orbit coupling", "program": "dft", "known_error": "In our tests on three crystals of molecules or rare-gas atoms the refractive index was 6 to 9% too high, partly because their relaxed cells are denser than the measured ones."}, "notes": ["Local fields, which are strong in a molecule or a molecular ion, would lower the index most along its bonds, and can halve the birefringence, though they hardly changed a carbonate's.", "The onsets rest on HSE06's gap, which is too narrow in such crystals, and leave out excitons, which lower a real edge and so take back much of that error, or reverse it. In our two tests, that gap lay 0.3 and 0.4 eV above the measured edge of absorption.", "Coordinates of k are in the reciprocal axes of the conventional cell.", "The remaining notes are on the crystal's structure and ground state.", "In a crystal of molecules, the gap in r²SCAN+rVV10 was typically 35 to 45% narrower than by G₀W₀ in our tests."], "structure": {"cell": {"a": 8.325, "b": 8.498, "c": 11.395, "alpha": 72.43, "beta": 70.25, "gamma": 80.63}, "sites": [["C", "2i", -0.0136, 0.463, 0.3335], ["C", "2i", -0.0107, 0.6125, 0.3579], ["C", "2i", 0.0786, 0.2592, 0.0612], ["C", "2i", 0.0965, 0.9062, 0.7798], ["C", "2i", 0.1314, 0.8786, 0.8947], ["C", "2i", 0.1293, 0.1942, 0.2794], ["C", "2i", 0.1347, 0.3652, 0.2907], ["C", "2i", 0.1448, 0.671, 0.3381], ["C", "2i", 0.1943, 0.0074, 0.661], ["C", "2i", 0.3024, 0.911, 0.023], ["C", "2i", 0.2885, 0.4317, 0.2696], ["C", "2i", 0.2962, 0.5811, 0.2927], ["C", "2i", 0.3712, 0.0411, 0.7908], ["C", "2i", 0.4479, 0.1722, 0.5625], ["H", "2i", 0.0599, 0.1175, 0.3735], ["H", "2i", 0.1298, 0.3215, 0.6034], ["H", "2i", 0.1487, 0.7865, 0.3589], ["H", "2i", 0.1859, 0.8757, 0.1018], ["H", "2i", 0.2584, 0.1367, 0.2506], ["H", "2i", 0.3498, 1.0195, 0.0281], ["H", "2i", 0.4004, 0.8092, 0.0295], ["H", "2i", 0.4183, 0.6278, 0.2742], ["H", "2i", 0.4086, 0.1782, 0.4796], ["H", "2i", 0.4423, 0.2962, 0.5739], ["H", "2i", 0.4218, 0.8828, 0.4494], ["O", "2i", 0.17, 0.0419, 0.5551], ["O", "2i", 0.4976, 0.0964, 0.7917], ["N", "2i", 0.0224, 0.7763, 0.9943], ["N", "2i", 0.0416, 0.1864, 0.1896], ["N", "2i", 0.2638, 0.9469, 0.9019], ["N", "2i", 0.3307, 0.0701, 0.6766], ["Cl", "2i", 0.2128, 0.6044, 0.6379], ["Cl", "2i", 0.2429, 0.3832, 0.9795], ["Cl", "2i", 0.4836, 0.3264, 0.2109]], "relaxed_in": "r²SCAN+rVV10", "starting_structure": "a measured one from the Crystallography Open Database"}, "values": {"refractive_index_at_long_wavelengths": 1.8, "electronic_permittivity": 3.23, "refractive_index_at_589_nm": 1.84, "refractive_index_at_589_nm_by_polarisation": {"at 35° from b": 1.72, "at 9° from c": 1.81, "at 29° from a": 2.0}, "birefringence_at_long_wavelengths": 0.256, "birefringence_at_589_nm": 0.281, "abbe_number": 22, "onset_of_direct_absorption_at_1_per_μm_eV": 4.31, "onset_above_band_gap_eV": 0.05, "onset_of_direct_absorption_at_10_per_μm_eV": 4.31, "direct_absorption_at_589_nm_per_μm": 0, "efficiency_of_an_ideal_solar_cell_0.5_μm_thick_by_direct_absorption_percent": 0.0}, "ground_state": {"method": "r²SCAN+rVV10", "program": "dft", "energy_above_hull_meV_per_atom": 285, "magnetic_order": "none"}, "notes_on_the_results": {"notes": ["Every transition is moved up by 0.79 eV, which makes the least direct gap 4.31 eV, as in HSE06. The band gap in HSE06 is 4.25 eV, and without phonons nothing is absorbed between the two.", "The transition across r²SCAN+rVV10's least direct gap, at a point near k = (0.12, 0.41, −0.31), is allowed: its Kane energy 2|p|²/m is 1.01 eV, as a mean over polarisations.", "Some polarisation reaches 1 per μm at 4.31 eV, and at 4.83 eV all of them do, a spread of 0.52 eV. The first polarisation lies nearly perpendicular to the ab plane and the last at 40° from a, 89° apart.", "Up to 11 eV, the mean ε₂, smoothed by 0.1 eV, has peaks of 2.7 at 4.4 eV, 6.4 at 5.7 eV and 1.7 at 7.2 eV.", "The remaining notes are on the crystal's structure and ground state.", "Its volume ends 6% smaller than in the measured structure from which it began. The calculation leaves out thermal and zero-point expansion."]}, "run_times": {"this_property": ["HSE06 single point with band energies (68 atoms, 12 k-points, bands at 9 k-points): 71 s on 32 vCPUs (Intel Xeon).", "r²SCAN+rVV10 single point with independent-particle optics (68 atoms, 36 k-points, 290 bands, k·p interpolation between the k-points): 2.7 min on 16 vCPUs (Intel Xeon).", "r²SCAN+rVV10 single point with independent-particle optics (68 atoms, 36 k-points, 1 k-point for the optics, 105 empty bands): 1.7 min on 16 vCPUs (Intel Xeon).", "Together these used 1.8 vCPU-hours."]}}